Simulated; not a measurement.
{"material": "amorphous Zr₅₈Al₄₂ oxide", "family": "optical oxide films and glasses", "design": {"base": "Al", "second": "Zr", "second_percent": 58, "third": null, "third_percent": 0, "fourth": null, "fourth_percent": 0}, "nominal_atomic_percent": {"Al": 15.05, "O": 64.16, "Zr": 20.79}, "method": "One cell of this glass, which learned potentials quenched from the melt and DFT then relaxed. One cell's values scatter about the glass's. Springs kept the hot anions from pairing. So fast a quench leaves more disorder than a real glass has, and the composition may really crystallise or unmix. VASP then calculated the cells in r²SCAN+rVV10 at one k-point, without spin. A cell counts as relaxed if no force is over 0.15 eV/Å. A learned potential proposes how the ions follow a strain or a field, and directions in which it slides are pinned. That can leave one cell's modulus a fifth too high. The moduli are Voigt's averages, an upper bound. Neighbours are counted within 1.32 times the cation's usual distance to its three nearest anions, and their means are over the cations. The mean bond length averages each kind of bond's median. The formation energy is from the elements' crystals and molecules, whose runs had their own cutoff and k-meshes, with no correction. The electrons' responses are plain r²SCAN's. The spectrum is of independent electrons on a finer mesh, with the empty bands raised by HSE06's shift. Tauc's line is fitted where α is 30,000 to 200,000 per cm, and no gap is given where it ends well below the cells' lowest transitions. The index is at 633 nm, from ε∞ in a finite field, with that spectrum's dispersion.", "check_against_measurements": {"summary": "Against measurements on dense films and bulk glasses of oxides and oxynitrides, this method's mean error, and its root-mean-square error in a change, were: density 1% low and 5% (45 cases); Young's modulus 18% low and 21% (29 cases); index 1% high and 3% (34 cases); dielectric constant κ 3% low and 37% (76 cases); Tauc gap 13% low and 23% (31 cases, and 1 with no value). Over amorphous materials of all sorts, they were 1% high and 2% for 50 bond lengths, and 1% high and 13% for 53 coordination numbers. No formation energy or thermal conductivity was compared.", "properties": {"density": {"bar": "met", "least_change_taken_as_resolved": "12%"}, "Young's modulus": {"bar": "missed, with an error in a change of 21% (23% among films), against a bar of 11% and 64% for predicting no change", "least_change_taken_as_resolved": "26%"}, "refractive index": {"bar": "missed, with an error in a change of 4.1% among films, against a bar of 3.5% and 19% for predicting no change", "least_change_taken_as_resolved": "7%"}, "dielectric constant κ": {"bar": "missed, with an error in a change of 37% (45% among films), against a bar of 15% and 90% for predicting no change", "least_change_taken_as_resolved": "57%"}, "Tauc gap": {"bar": "missed, with an error in a change of 23%, against a bar of 9% and 39% for predicting no change", "least_change_taken_as_resolved": "26%"}, "mean bond length": {"bar": "missed, with an error in a change of 2.7% among films, against a bar of 2% and 22% for predicting no change", "least_change_taken_as_resolved": "4%"}, "mean coordination number": {"bar": "missed, with an error in a change of 13% (15% among films), against a bar of 10% and 69% for predicting no change", "least_change_taken_as_resolved": "17%"}}}, "known_limit": "In the comparison with measurements, five of nine films with much La or Zr had a calculated κ of 1.6 to 1.8 times the measured one, though two of LaLuO₃ had a third too little. So a rise in κ that comes from adding either may not be real.", "atoms_in_the_cell": {"Al": 14, "O": 63, "Zr": 21}, "density_g_per_cm3": 4.757, "youngs_modulus_gpa": 144.914, "mean_coordination": 5.914, "mean_bond_length_angstrom": 2.036, "formation_energy_ev_per_atom": -3.489, "static_dielectric_constant": 18.647, "refractive_index": 2.029, "tauc_gap_ev": 5.285, "bulk_modulus_gpa": 128.637, "shear_modulus_gpa": 55.216, "electronic_dielectric_constant": 3.998, "hse06_gap_between_levels_at_gamma_ev": 5.155, "failures": [], "structure_from_the_learned_potential": {"cubic_cell_side_angstrom": 10.492, "positions_angstrom": {"Al": [[9.94, 4.579, 6.087], [0.901, 1.867, 1.21], [9.939, 7.122, 7.217], [1.888, 1.384, 8.954], [4.906, 5.001, 1.409], [7.396, 5.875, 5.825], [8.435, 1.73, 9.075], [8.077, 3.46, 4.269], [9.33, 4.278, 1.387], [0.489, 7.14, 1.086], [5.385, 9.043, 0.554], [8.6, 1.507, 1.486], [3.688, 2.428, 2.773], [1.978, 5.291, 6.233]], "O": [[1.407, 8.529, 0.07], [9.745, 10.48, 5.474], [1.045, 5.978, 10.382], [4.802, 0.156, 1.116], [7.703, 3.199, 8.19], [1.992, 5.243, 8.101], [6.279, 0.46, 6.165], [3.316, 3.61, 3.994], [10.194, 2.471, 8.597], [7.0, 6.844, 9.705], [7.845, 2.589, 0.191], [3.53, 0.094, 6.482], [9.071, 8.63, 8.005], [5.753, 9.085, 9.376], [5.88, 6.644, 5.302], [6.527, 4.158, 5.241], [4.322, 1.323, 4.017], [8.771, 5.106, 4.815], [4.566, 8.973, 3.601], [0.948, 7.787, 7.977], [8.948, 5.0, 10.286], [8.514, 0.868, 7.444], [1.399, 1.264, 4.993], [8.985, 0.431, 10.291], [3.032, 6.408, 5.178], [10.174, 1.062, 2.27], [0.427, 6.262, 5.716], [1.299, 7.009, 2.7], [4.883, 3.208, 1.77], [8.615, 7.37, 5.881], [6.389, 1.08, 9.068], [3.44, 0.494, 9.298], [4.413, 5.843, 8.506], [6.939, 5.686, 7.516], [7.031, 0.908, 1.999], [3.546, 4.239, 6.375], [9.751, 5.9, 1.992], [1.098, 0.641, 10.424], [3.655, 8.307, 8.05], [6.628, 5.186, 1.029], [2.027, 9.601, 2.614], [5.367, 3.556, 9.695], [9.798, 8.722, 3.396], [7.213, 9.318, 4.369], [2.489, 1.633, 1.83], [0.896, 0.027, 7.958], [0.976, 3.803, 5.886], [3.804, 8.268, 0.552], [9.743, 5.351, 7.713], [3.62, 5.544, 0.376], [7.225, 1.915, 4.459], [7.842, 6.771, 3.161], [2.09, 2.174, 7.388], [1.659, 8.822, 5.06], [4.73, 6.04, 2.938], [9.031, 2.966, 5.829], [4.853, 2.348, 7.201], [9.509, 8.006, 0.426], [0.178, 3.36, 0.773], [8.623, 3.249, 2.607], [2.224, 3.09, 9.647], [6.23, 8.771, 6.953], [6.533, 8.287, 1.592]], "Zr": [[0.011, 1.65, 6.588], [2.148, 9.146, 7.0], [6.105, 0.428, 3.799], [3.157, 2.109, 5.703], [4.573, 5.059, 4.758], [5.864, 1.849, 0.355], [3.725, 3.863, 8.457], [7.914, 6.862, 1.046], [0.45, 10.299, 3.796], [6.164, 7.744, 3.619], [5.751, 7.338, 8.202], [2.806, 7.911, 3.67], [6.875, 2.328, 6.579], [5.042, 10.435, 7.913], [10.197, 9.437, 9.549], [8.033, 9.564, 6.368], [0.437, 4.347, 9.273], [9.829, 6.867, 3.921], [2.76, 10.074, 0.776], [7.115, 4.714, 9.391], [2.788, 6.844, 9.628]]}}, "structure_relaxed_by_dft": {"cubic_cell_side_angstrom": 10.484, "positions_angstrom": {"Al": [[9.943, 4.574, 6.077], [0.901, 1.876, 1.205], [9.936, 7.114, 7.215], [1.884, 1.378, 8.951], [4.917, 4.988, 1.41], [7.398, 5.878, 5.821], [8.404, 1.721, 9.064], [8.076, 3.458, 4.267], [9.301, 4.275, 1.382], [0.481, 7.128, 1.078], [5.377, 9.029, 0.554], [8.595, 1.499, 1.485], [3.683, 2.432, 2.774], [1.986, 5.298, 6.231]], "O": [[1.401, 8.524, 0.074], [9.751, 10.46, 5.48], [1.047, 5.974, 10.365], [4.798, 0.151, 1.107], [7.693, 3.202, 8.179], [1.994, 5.224, 8.093], [6.272, 0.461, 6.15], [3.308, 3.615, 3.989], [10.176, 2.462, 8.593], [6.977, 6.835, 9.71], [7.836, 2.588, 0.194], [3.516, 0.097, 6.483], [9.073, 8.624, 7.988], [5.741, 9.08, 9.37], [5.874, 6.643, 5.306], [6.522, 4.159, 5.25], [4.309, 1.327, 4.018], [8.767, 5.102, 4.813], [4.566, 8.97, 3.6], [0.95, 7.776, 7.979], [8.946, 4.987, 10.259], [8.503, 0.869, 7.436], [1.393, 1.271, 4.982], [8.974, 0.431, 10.29], [3.037, 6.415, 5.179], [10.171, 1.063, 2.263], [0.433, 6.261, 5.715], [1.292, 7.005, 2.692], [4.888, 3.198, 1.772], [8.615, 7.373, 5.868], [6.402, 1.083, 9.056], [3.435, 0.491, 9.294], [4.418, 5.827, 8.492], [6.956, 5.704, 7.511], [7.024, 0.901, 2.003], [3.548, 4.244, 6.369], [9.737, 5.896, 1.979], [1.091, 0.64, 10.418], [3.653, 8.29, 8.047], [6.646, 5.162, 1.04], [2.029, 9.595, 2.618], [5.358, 3.546, 9.693], [9.788, 8.721, 3.378], [7.208, 9.312, 4.361], [2.486, 1.635, 1.831], [0.897, 0.026, 7.958], [0.992, 3.803, 5.87], [3.795, 8.257, 0.564], [9.735, 5.34, 7.703], [3.629, 5.525, 0.374], [7.216, 1.922, 4.455], [7.84, 6.765, 3.169], [2.085, 2.178, 7.392], [1.654, 8.816, 5.053], [4.742, 6.029, 2.934], [9.035, 2.963, 5.823], [4.841, 2.347, 7.194], [9.497, 7.989, 0.41], [0.162, 3.36, 0.772], [8.619, 3.242, 2.608], [2.218, 3.074, 9.657], [6.228, 8.771, 6.944], [6.525, 8.282, 1.593]], "Zr": [[0.008, 1.646, 6.597], [2.148, 9.131, 6.992], [6.095, 0.427, 3.803], [3.136, 2.126, 5.693], [4.573, 5.059, 4.767], [5.86, 1.842, 0.36], [3.715, 3.847, 8.46], [7.901, 6.866, 1.041], [0.452, 10.297, 3.793], [6.164, 7.735, 3.618], [5.742, 7.337, 8.191], [2.805, 7.912, 3.652], [6.857, 2.334, 6.568], [5.041, 10.431, 7.898], [10.185, 9.429, 9.547], [8.035, 9.555, 6.352], [0.422, 4.341, 9.268], [9.83, 6.868, 3.911], [2.756, 10.073, 0.773], [7.104, 4.713, 9.379], [2.792, 6.835, 9.624]]}}, "run_times": ["melt and quench on the learned potential PET-MAD-S 1.6 (with VASP's single points, to correct its pressure), 6 runs (98 to 103 atoms): 2,852 to 3,023 s each on 4 vCPUs (Intel Xeon).", "r²SCAN+rVV10 relaxation in VASP, 6 runs (98 to 103 atoms): 255 to 843 s each on 16 vCPUs (AMD EPYC, Intel Xeon).", "r²SCAN response to a field in VASP, 4 runs (98 to 103 atoms): 920 to 1,987 s each on 16 vCPUs (AMD EPYC, Intel Xeon).", "r²SCAN+rVV10 force constants in VASP, 4 runs (98 to 103 atoms): 438 to 1,345 s each on 16 vCPUs (AMD EPYC, Intel Xeon).", "r²SCAN+rVV10 elastic constants in VASP, 6 runs (98 to 103 atoms): 658 to 1,207 s each on 16 vCPUs (AMD EPYC, Intel Xeon).", "HSE06 levels in VASP, 4 runs (98 to 103 atoms): 160 to 249 s each on 16 vCPUs (AMD EPYC, Intel Xeon).", "r²SCAN optical spectrum in VASP, 4 runs (98 to 103 atoms): 467 to 632 s each on 16 vCPUs (AMD EPYC, Intel Xeon)."]}